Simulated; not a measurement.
{"formula": "ZnPt12O16", "space_group": "Fm-3", "property": "relaxed structure and formation energy", "method": {"name": "r²SCAN", "program": "our DFT code", "known_error": "On oxides and halides in our tests, it missed measured formation enthalpies by 0.07 eV per atom and volumes by 1% on average. Its competing phases and elements may have used any of our builds. Put on one zero, their energies agreed within 0.13 meV per atom in nine of ten, but about one magnetic run in fifty ended in another state."}, "notes": ["A learned potential took the relaxation's first steps, and DFT finished it. No distortion of lower symmetry was looked for, except any that an order of spins or orbitals brings, so the crystal may be unstable against one.", "The values with spin–orbit coupling rest on a further run, with no atom moved. All the others leave it out. In our tests on six compounds, our DFT code and VASP differed by 0.01 eV per atom on average in the coupling's effect on the formation energy.", "The hull is built from a list of measured and predicted phases of these elements, in the same method. Most of those were relaxed by a learned potential and then loosely by DFT, which in a few left the potential's cell as it was.", "In our tests the cohesive energies of 22 transition metals missed by 0.4 eV per atom on average, and a compound carries its elements' errors in proportion.", "The states at the Fermi level are averaged over about 0.1 eV.", "A label such as O1 counts that element's sites, in the structure's order.", "The formation energy is relative to hcp Zn, fcc Pt and O₂ molecules.", "Our list of phases has no other structure of this formula, so none was compared."], "structure": {"cell": {"a": 11.259}, "sites": [["Zn", "4a", 0, 0, 0], ["Pt", "48h", 0, 0.1255, 0.2514], ["O", "32f", 0.1162, 0.1162, 0.1162], ["O", "32f", 0.3726, 0.3726, 0.3726]], "relaxed_in": "r²SCAN", "before_relaxation": {"source": "a guess, made by putting other elements into another crystal's structure, and relaxing or resizing it with learned potentials", "space_group": "Fm-3", "cell": {"a": 11.273}, "sites": [["Zn", "4a", 0, 0, 0], ["Pt", "48h", 0, 0.1255, 0.2513], ["O", "32f", 0.1162, 0.1162, 0.1162], ["O", "32f", 0.3718, 0.3718, 0.3718]]}}, "values": {"formation_energy_eV_per_atom": -0.643, "energy_above_hull_meV_per_atom": 0, "cohesive_energy_eV_per_atom": 4.61, "band_gap_eV": 0.0, "states_at_fermi_level_per_eV_per_atom": 0.5, "unenhanced_sommerfeld_coefficient_mJ_per_K2_per_mol_of_atoms": 1.18, "density_g_per_cm3": 12.39, "volume_Å3_per_atom": 12.3, "magnetic_order": "none", "formation_energy_with_spin_orbit_eV_per_atom": -0.654, "band_gap_with_spin_orbit_eV": 0.0, "states_at_fermi_level_with_spin_orbit_per_eV_per_atom": 0.43, "dimensions_of_bonding": 3, "is_polar": false, "nearest_neighbours_Å": {"Pt–O": 1.98, "Zn–O": 2.27}, "neighbours": {"Zn": "8 O at 2.27 Å [ZnO₈ cube]", "Pt": "4 O (2 at 1.98 and 2 at 2.01 Å) and 2 Pt at 2.80 and 2.83 Å [PtO₄ square, angles 81 to 93°]", "O1": "3 Pt at 2.01 Å and 1 Zn at 2.27 Å", "O2": "3 Pt at 1.98 Å"}, "shortest_distances_of_other_pairs_Å": {"Zn–Pt": 3.16}, "lowest_mixture_of_other_formulas": [{"formula": "Pt3O4", "space_group": "Pm-3n", "share_of_atoms": 0.603, "formation_energy_eV_per_atom": -0.575, "structure_is_from": "the Materials Project"}, {"formula": "ZnPt3O6", "space_group": "Cmmm", "share_of_atoms": 0.345, "formation_energy_eV_per_atom": -0.853, "structure_is_from": "the Materials Project"}, {"formula": "Pt", "share_of_atoms": 0.052}], "energy_above_that_mixture_meV_per_atom": -2}, "notes_on_the_results": {"notes": ["Through its 8 O, Zn shares edges with 12 Pt. Through its 4 O, Pt shares an edge with 1 Zn, and corners with 8 Pt (Pt–O–Pt 119 to 120°).", "The relaxed crystal is itself among the listed phases, one built by analogy with a form of NiPt₁₂O₁₆.", "No lower state came from starting with parallel or opposed spins."]}, "run_times": {"relaxation_and_ground_state": ["The learned potential PET-MAD, first guess at the structure, which DFT may not use (29 atoms): 9 s on 4 vCPUs (AMD EPYC).", "Our DFT code, r²SCAN single point, 4 runs (29 atoms): from 12 s (4×4×4 k-mesh, light settings) to 26 s (4×4×4 k-mesh, spin-polarised, light settings) on 4 vCPUs (Intel Xeon), summing to 81 s.", "Our DFT code, r²SCAN single point, 6 runs: from 11 s to 33 s (both of those: 29 atoms, 4×4×4 k-mesh, spin-polarised, light settings) on 16 vCPUs, summing to 2.1 min.", "Our DFT code, r²SCAN relaxation, 2 runs (29 atoms): 7 s (5×5×5 k-mesh, 4 steps) and 9 s (4×4×4 k-mesh, 6 steps) on 16 vCPUs.", "Our DFT code, r²SCAN single point with band energies (29 atoms, 5×5×5 k-mesh, bands at 54 k-points): 9 s on 16 vCPUs (AMD EPYC).", "Our DFT code, r²SCAN single point with density of states (29 atoms, 4×4×4 k-mesh, 8×8×8 k-mesh for the density of states): 12 s on 16 vCPUs (Intel Xeon).", "Our DFT code, r²SCAN+SOC single point with density of states (29 atoms, 4×4×4 k-mesh, 8×8×8 k-mesh for the density of states): 47 s on 16 vCPUs (Intel Xeon).", "Together these used 63 vCPU-minutes."]}}